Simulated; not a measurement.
{"formula": "Ag3IrCl7", "space_group": "Cm", "property": "electric field gradients and quadrupole couplings", "method": {"name": "r²SCAN+rVV10", "program": "dft", "known_error": "These runs use's own PAW data, which differ from the ground state's."}, "notes": ["The gradients are for atoms at rest. Vzz is the tensor's principal value of largest size. A coupling is the size of eQVzz/h, for the isotope's tabulated quadrupole moment Q (Stone, IAEA, INDC(NDS)-0833, 2021). A site's number counts its element's sites in the structure's order.", "Spin–orbit coupling is left out, which can move the gradients at and beside Ir. In our tests it moved some heavy elements' by next to nothing, and Bi's in Bi₂Se₃ by over half."], "caution": "Some of these results are doubtful; see the notes after them.", "structure": {"cell": {"a": 10.522, "b": 7.758, "c": 6.966, "beta": 117.25}, "sites": [["Ag", "2a", 0, 0, 0], ["Ag", "4b", -0.0314, 0.3144, 0.5404], ["Ir", "2a", 0.4668, 0, 0.0387], ["Cl", "2a", 0.0014, 0, 0.6047], ["Cl", "2a", 0.2995, 0, 0.1749], ["Cl", "2a", 0.6378, 0, 0.9133], ["Cl", "4b", 0.0888, 0.2838, 0.2876], ["Cl", "4b", 0.3426, 0.2108, 0.7874]], "relaxed_in": "r²SCAN+rVV10", "starting_structure": "a calculated one from the Alexandria database"}, "values": {"sites": {"Ag1": {"Vzz_1e21_V_per_m2": 4.33, "asymmetry": 0.02}, "Ag2": {"Vzz_1e21_V_per_m2": 4.07, "asymmetry": 0.84}, "Ir": {"Vzz_1e21_V_per_m2": -13.7, "asymmetry": 0.75, "Vzz_axis": "at 45° to its shortest bond (to Cl)", "isotope": "191Ir", "quadrupole_coupling_size_MHz": 271, "highest_NQR_line_MHz": 148}, "Cl1": {"Vzz_1e21_V_per_m2": 18.8, "asymmetry": 0.4, "isotope": "35Cl", "quadrupole_coupling_size_MHz": 37.2, "highest_NQR_line_MHz": 19.1}, "Cl2": {"Vzz_1e21_V_per_m2": 16.3, "asymmetry": 0.67, "isotope": "35Cl", "quadrupole_coupling_size_MHz": 32.2, "highest_NQR_line_MHz": 17.3}, "Cl3": {"Vzz_1e21_V_per_m2": 17.7, "asymmetry": 0.37, "isotope": "35Cl", "quadrupole_coupling_size_MHz": 34.9, "highest_NQR_line_MHz": 17.9}, "Cl4": {"Vzz_1e21_V_per_m2": 15.1, "asymmetry": 0.75, "isotope": "35Cl", "quadrupole_coupling_size_MHz": 29.8, "highest_NQR_line_MHz": 16.2}, "Cl5": {"Vzz_1e21_V_per_m2": 15.4, "asymmetry": 0.6, "isotope": "35Cl", "quadrupole_coupling_size_MHz": 30.4, "highest_NQR_line_MHz": 16.1}}}, "ground_state": {"method": "r²SCAN+rVV10", "program": "dft", "energy_above_hull_meV_per_atom": 49, "magnetic_order": "none"}, "notes_on_the_results": {"notes": ["By Löwdin's projections in the DFT code, Ir's d orbitals hold 7.57 electrons, and dxy + dx²−y² − (dxz + dyz)/2 − dz² is −0.16, with z along the axis of Vzz. These counts move charge from anions to cations, so they compare only between sites with like neighbours, and to about 0.03 electron. A positive imbalance makes Vzz more positive, but uneven p orbitals, which aren't counted, often outweigh it.", "The gradient at Ir is less sure than the known error says.", "At Ag1, Ag2, Cl1, Cl2, Cl3, Cl4 and Cl5, a coarser mesh of k-points may change the gradient by up to a quarter, or by 0.04 × 10²¹ V/m² where it is small.", "Where the asymmetry is near 1, Vzz's sign and axis say little.", "The remaining notes are on the crystal's structure and ground state.", "The crystal's relaxation moved far from the starting structure.", "The ground state's Fermi level lies about 0.4 eV below a gap of about 1.9 eV, with 1 hole between them for every 11 atoms.", "In our runs, under 1% of the halogen-rich crystals that began from a measured structure were metals without moments. So the real crystal may distort, split its valences or take moments, and have a gap, though HSE06 seldom opened one in such a metal's own structure."]}, "run_times": {"this_property": ["r²SCAN+rVV10 single point with electric field gradients (11 atoms, 756 k-points): 3.0 min on 4 vCPUs (Intel Xeon).", "r²SCAN+rVV10 single point with electric field gradients on a coarser k-mesh as a check (11 atoms, 384 k-points): 59 s on 4 vCPUs (Intel Xeon).", "r²SCAN+rVV10 single point (11 atoms, 384 k-points): 51 s on 16 vCPUs (Intel Xeon).", "Together these used 30 vCPU-minutes."]}}